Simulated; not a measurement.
{"material": "amorphous SiO₂/largely crystalline HfO₂ with an oxide layer of 75% Ga and 25% Mo", "family": "dipole layers between amorphous silica and largely crystalline hafnia", "design": {"dopant": "Mo", "codopant": "Ga", "share": 75}, "added_cations_1e14_per_cm2": {"Ga": 5.44, "Mo": 1.81}, "method": "Learned potentials made this structure. NEP89 quenched the two films, and PET-MAD relaxed them, and then, with every mass set to 25 u, melted the middle of the stack at 5000 K, held it at 3200 K for 4.5 ps, cooled it to 1400 K in 9 ps and then to 100 K, and relaxed it. r²SCAN at 500 eV (PAW, Γ point, dipole correction) then relaxed it for up to 12 steps, towards 0.12 eV/Å. Atoms tagged 0 stayed where the potentials put them, and those tagged 2 moved as one body. The undoped stacks' and crystalline oxides' values were calculated beforehand in the DFT code, with the same PAW files. A threshold shift is the vacuum step of a blank, which is the same stack with a layer of HfO₂, less this stack's.", "check_against_measurements": "This method missed its check: for six elements, differences between mean shifts were 0.32 V off, where 0.25 was allowed and predicting no change gives 0.44. That supports a large change's direction, and not its size. The other quantities are unchecked. No measured shift was compared for Ga. No measured shift was compared for Mo.", "limits": "There is no silicon channel, gate metal or fixed charge, and the layer was put at the interface by hand. The potentials have no explicit long-range electrostatics. PET-MAD's energies favour large dipoles more than r²SCAN's do, so it probably exaggerates differences between layers. The slab's free faces can set its gap. The melt's height is fixed by an assumed volume for each oxide, which the added thickness mostly repeats.", "note": "This is one small glass. Its step scatters from glass to glass by 0.6 to 1.2 V, depending on the layer, so only the mean of many is a prediction. A state's shares are as the DFT code divides it among the atoms, and another division would give other shares.", "zero_of_the_shifts": "The blank only adds HfO₂ to HfO₂, which should shift nothing, yet its vacuum step lies 0.26 ± 0.05 V from that of the stack with no layer, for an unknown cause. So the zero of these shifts is unsure by about that much, and those from the blank were mostly more negative than the measured ones.", "threshold_shift_of_all_cells_V": {"mean": 0.204, "standard_error": 0.068, "cells": 126, "mean_from_the_stack_with_no_layer": 0.467}, "r2SCAN": {"vacuum_step_hafnia_less_silica_eV": -1.859, "slab_gap_eV": 2.219, "highest_filled_state_shares": {"Si": 0.02, "O": 0.95, "Hf": 0.01, "Ga": 0.03, "Mo": 0.0}, "lowest_empty_state_shares": {"Si": 0.01, "O": 0.39, "Hf": 0.02, "Ga": 0.01, "Mo": 0.58}, "threshold_shift_V": -0.162, "largest_force_left_eV_per_angstrom": 0.077, "dopants": {"Ga": {"effective_coordination_number": 3.64, "oxygen_bond_angstrom": 1.83, "share_of_its_oxygens_on_Si": 0.48, "share_of_its_oxygens_on_Hf": 0.43}, "Mo": {"effective_coordination_number": 4.13, "oxygen_bond_angstrom": 1.795, "share_of_its_oxygens_on_Si": 0.22, "share_of_its_oxygens_on_Hf": 0.44}}, "Si_O_Si_bridges": 41, "oxygens_on_one_Si": 14, "O_O_bonds": 0}, "structure_from_the_learned_potentials": {"cell_angstrom": [10.5, 10.5, 29.0], "elements": "Si O Si O Si O Si Si O O O Si O Si O O O Si O O O O Si O Si O O O O Si O O O O O O Si Si Si Si Si O O O O O Si O O O O O O O O O Si O O O Si Si O O O Si O Si O O Si Si O O Hf Hf O O Hf O Hf O O O O Hf Hf O Hf O Hf O O Hf O O O O O Hf O Hf O O O O Hf O O O O Hf O O Hf O O Hf Hf O O Hf O Hf Hf O Hf O O O Hf O O O Hf O O O O O O Hf Hf O Ga Ga O O Mo Ga Ga O O Ga O O O Ga O O O O Mo O O O O", "tags": "01010000111111011111110110011001001011101000011110000010000101001101001012122112212112211222111221112121111122121111221112221212122122122212122211111111111111111111111", "positions_angstrom": [[3.743, 9.258, 7.198], [5.083, 4.13, 10.638], [0.996, 9.025, 6.356], [0.475, 1.757, 10.326], [5.669, 6.847, 7.364], [3.729, 0.395, 7.411], [1.188, 6.043, 6.037], [9.689, 3.949, 5.806], [8.381, 8.957, 12.696], [3.612, 9.266, 14.829], [7.46, 3.37, 12.632], [8.682, 1.242, 9.273], [1.957, 7.855, 10.502], [1.053, 3.29, 10.53], [6.398, 7.084, 8.789], [4.597, 6.666, 11.057], [4.371, 1.61, 10.871], [5.608, 5.481, 11.407], [0.248, 4.44, 9.758], [8.579, 10.434, 10.201], [5.614, 5.328, 13.024], [0.127, 2.853, 14.506], [3.985, 4.706, 6.158], [9.296, 1.575, 12.648], [0.245, 2.245, 12.989], [5.349, 4.508, 5.232], [6.988, 3.467, 7.066], [8.431, 2.462, 10.345], [1.307, 1.023, 12.623], [10.188, 5.199, 8.471], [9.614, 4.097, 7.433], [0.032, 9.592, 11.374], [8.946, 6.193, 8.756], [3.477, 3.138, 6.397], [0.706, 3.528, 12.105], [4.702, 2.614, 8.478], [5.154, 0.586, 11.831], [7.778, 8.485, 14.142], [4.197, 2.958, 10.001], [4.295, 1.884, 7.094], [7.939, 2.074, 11.859], [2.595, 9.152, 6.049], [4.532, 5.652, 7.409], [8.241, 4.316, 5.1], [0.747, 9.041, 7.967], [2.605, 3.341, 10.068], [2.449, 7.1, 16.588], [8.481, 7.963, 10.371], [3.591, 6.553, 15.571], [8.18, 1.117, 6.062], [0.695, 7.567, 5.69], [9.844, 1.242, 8.071], [0.072, 10.287, 5.868], [0.232, 5.026, 5.219], [2.03, 10.352, 10.044], [2.716, 5.594, 5.633], [6.854, 4.629, 5.915], [5.634, 1.477, 6.282], [7.288, 1.22, 8.473], [6.747, 0.941, 11.855], [9.772, 1.103, 6.42], [8.946, 9.231, 11.222], [5.046, 8.304, 6.861], [3.22, 8.6, 8.591], [7.124, 5.756, 10.83], [7.724, 6.727, 9.69], [6.85, 6.189, 6.424], [1.769, 8.918, 9.284], [0.929, 5.877, 7.648], [10.278, 2.436, 5.622], [0.961, 0.404, 11.132], [7.044, 1.832, 6.977], [4.535, 10.096, 18.482], [3.048, 3.079, 21.887], [5.554, 1.455, 18.561], [1.799, 6.571, 23.474], [5.902, 4.826, 23.897], [6.768, 6.385, 18.186], [2.908, 10.063, 19.747], [0.652, 4.822, 23.9], [1.8, 3.073, 23.473], [4.194, 1.354, 20.219], [8.297, 3.073, 21.888], [2.788, 1.485, 15.65], [5.231, 0.906, 16.396], [9.711, 8.321, 22.369], [7.049, 3.074, 23.474], [4.329, 6.327, 18.387], [2.797, 3.035, 19.788], [0.655, 8.322, 23.894], [4.462, 8.325, 22.369], [5.576, 10.075, 22.084], [4.199, 4.763, 20.288], [5.546, 4.726, 18.724], [6.738, 3.125, 18.212], [0.654, 1.324, 23.896], [8.296, 6.576, 21.887], [9.485, 1.436, 20.056], [8.677, 7.324, 14.895], [5.357, 8.053, 18.418], [3.095, 4.827, 23.846], [8.07, 6.592, 19.732], [0.325, 6.57, 22.084], [1.642, 8.289, 19.736], [4.144, 8.248, 20.212], [1.952, 0.082, 17.9], [8.138, 10.149, 19.708], [10.307, 4.951, 16.29], [0.327, 3.074, 22.083], [3.046, 10.073, 21.886], [7.184, 0.132, 17.972], [9.712, 4.822, 22.37], [1.676, 4.865, 20.039], [6.958, 4.813, 20.164], [0.384, 1.23, 18.46], [1.878, 6.107, 17.828], [8.346, 1.327, 23.845], [1.798, 10.072, 23.471], [3.521, 10.182, 16.517], [1.681, 1.254, 20.077], [9.299, 3.491, 18.038], [9.712, 1.324, 22.37], [5.904, 1.324, 23.899], [7.048, 6.574, 23.472], [8.109, 3.1, 19.739], [3.096, 8.324, 23.844], [2.857, 6.532, 19.759], [3.096, 1.325, 23.839], [6.945, 1.365, 20.09], [8.343, 4.825, 23.842], [4.462, 4.825, 22.37], [9.488, 4.937, 20.121], [8.347, 8.324, 23.846], [8.296, 10.075, 21.888], [0.325, 4.84, 18.501], [5.575, 3.074, 22.085], [3.046, 6.574, 21.887], [5.904, 8.326, 23.896], [3.079, 3.259, 13.575], [0.323, 10.073, 22.084], [9.353, 8.251, 20.294], [4.464, 1.324, 22.368], [7.05, 10.074, 23.475], [5.575, 6.576, 22.082], [4.771, 7.85, 14.926], [6.672, 10.217, 16.263], [9.801, 9.93, 18.418], [9.683, 6.834, 18.082], [9.567, 3.229, 15.984], [6.463, 4.049, 13.915], [3.74, 8.176, 10.908], [7.832, 9.88, 14.993], [5.318, 3.317, 15.134], [9.921, 6.846, 16.067], [5.65, 8.638, 16.522], [4.722, 9.581, 11.491], [1.045, 7.621, 15.94], [0.057, 8.33, 18.868], [1.337, 3.072, 18.247], [9.82, 1.582, 16.609], [7.99, 3.517, 15.349], [6.938, 8.436, 19.682], [3.978, 2.222, 14.534], [4.218, 3.091, 18.326], [4.698, 0.991, 13.388], [3.146, 8.32, 17.441], [6.277, 7.903, 13.94]]}, "structure_after_r2SCAN": {"cell_angstrom": [10.5, 10.5, 29.0], "elements": "Si O Si O Si O Si Si O O O Si O Si O O O Si O O O O Si O Si O O O O Si O O O O O O Si Si Si Si Si O O O O O Si O O O O O O O O O Si O O O Si Si O O O Si O Si O O Si Si O O Hf Hf O O Hf O Hf O O O O Hf Hf O Hf O Hf O O Hf O O O O O Hf O Hf O O O O Hf O O O O Hf O O Hf O O Hf Hf O O Hf O Hf Hf O Hf O O O Hf O O O Hf O O O O O O Hf Hf O Ga Ga O O Mo Ga Ga O O Ga O O O Ga O O O O Mo O O O O", "tags": "01010000111111011111110110011001001011101000011110000010000101001101001012122112212112211222111221112121111122121111221112221212122122122212122211111111111111111111111", "positions_angstrom": [[3.743, 9.258, 7.198], [5.08, 4.089, 10.662], [0.996, 9.025, 6.356], [0.476, 1.745, 10.327], [5.669, 6.847, 7.364], [3.729, 0.395, 7.411], [1.188, 6.043, 6.037], [9.689, 3.949, 5.806], [8.371, 8.995, 12.662], [3.494, 9.319, 14.717], [7.258, 3.266, 12.555], [8.688, 1.234, 9.254], [1.934, 7.825, 10.469], [1.057, 3.281, 10.521], [6.398, 7.084, 8.789], [4.572, 6.612, 10.996], [4.374, 1.562, 10.846], [5.606, 5.456, 11.386], [0.255, 4.431, 9.749], [8.633, 10.396, 10.132], [5.652, 5.398, 13.01], [0.099, 2.895, 14.474], [3.985, 4.706, 6.158], [9.242, 1.602, 12.66], [0.204, 2.252, 12.966], [5.349, 4.508, 5.232], [6.988, 3.467, 7.066], [8.442, 2.437, 10.336], [1.263, 1.021, 12.634], [10.188, 5.199, 8.471], [9.614, 4.097, 7.433], [0.036, 9.576, 11.378], [8.946, 6.193, 8.756], [3.477, 3.138, 6.397], [0.685, 3.528, 12.089], [4.702, 2.614, 8.478], [5.173, 0.521, 11.771], [7.714, 8.55, 14.076], [4.196, 2.927, 10.005], [4.295, 1.884, 7.094], [7.891, 2.026, 11.82], [2.595, 9.152, 6.049], [4.532, 5.652, 7.409], [8.241, 4.316, 5.1], [0.747, 9.041, 7.967], [2.606, 3.31, 10.068], [2.375, 7.206, 16.475], [8.463, 7.938, 10.384], [3.517, 6.636, 15.472], [8.18, 1.117, 6.062], [0.695, 7.567, 5.69], [9.844, 1.242, 8.071], [0.072, 10.287, 5.868], [0.232, 5.026, 5.219], [2.026, 10.338, 10.052], [2.716, 5.594, 5.633], [6.854, 4.629, 5.915], [5.634, 1.477, 6.282], [7.288, 1.22, 8.473], [6.774, 0.82, 11.738], [9.772, 1.103, 6.42], [8.954, 9.22, 11.191], [5.046, 8.304, 6.861], [3.22, 8.6, 8.591], [7.12, 5.718, 10.801], [7.719, 6.71, 9.683], [6.85, 6.189, 6.424], [1.762, 8.914, 9.279], [0.929, 5.877, 7.648], [10.278, 2.436, 5.622], [0.956, 0.393, 11.137], [7.044, 1.832, 6.977], [4.441, 10.214, 18.353], [2.955, 3.204, 21.76], [5.467, 1.569, 18.438], [1.706, 6.696, 23.347], [5.81, 4.951, 23.77], [6.692, 6.507, 18.062], [2.828, 10.182, 19.618], [0.56, 4.947, 23.773], [1.707, 3.199, 23.347], [4.11, 1.472, 20.091], [8.204, 3.198, 21.761], [2.737, 1.564, 15.454], [5.151, 1.0, 16.263], [9.618, 8.447, 22.242], [6.956, 3.199, 23.347], [4.255, 6.453, 18.276], [2.705, 3.156, 19.661], [0.562, 8.447, 23.767], [4.369, 8.451, 22.242], [5.484, 10.2, 21.957], [4.116, 4.882, 20.159], [5.463, 4.848, 18.598], [6.649, 3.236, 18.096], [0.562, 1.449, 23.77], [8.204, 6.702, 21.76], [9.399, 1.57, 19.915], [8.559, 7.358, 14.84], [5.282, 8.178, 18.299], [3.003, 4.952, 23.719], [7.991, 6.71, 19.604], [0.232, 6.695, 21.957], [1.556, 8.411, 19.617], [4.062, 8.374, 20.087], [1.877, 0.2, 17.771], [8.052, 10.271, 19.58], [10.294, 5.056, 16.17], [0.234, 3.199, 21.956], [2.953, 10.198, 21.759], [7.088, 0.231, 17.857], [9.619, 4.947, 22.244], [1.593, 4.988, 19.927], [6.868, 4.936, 20.035], [0.314, 1.327, 18.345], [1.806, 6.221, 17.719], [8.254, 1.452, 23.718], [1.705, 10.197, 23.344], [3.431, 10.28, 16.372], [1.596, 1.363, 19.963], [9.174, 3.709, 17.904], [9.619, 1.45, 22.243], [5.811, 1.449, 23.772], [6.955, 6.7, 23.346], [8.02, 3.226, 19.612], [3.004, 8.449, 23.717], [2.778, 6.657, 19.634], [3.003, 1.451, 23.712], [6.858, 1.485, 19.965], [8.25, 4.95, 23.715], [4.369, 4.95, 22.243], [9.406, 5.065, 20.018], [8.254, 8.45, 23.719], [8.203, 10.201, 21.761], [0.246, 4.974, 18.398], [5.483, 3.2, 21.958], [2.954, 6.7, 21.76], [5.812, 8.452, 23.77], [3.199, 3.195, 13.269], [0.23, 10.198, 21.957], [9.273, 8.368, 20.168], [4.371, 1.449, 22.241], [6.957, 10.199, 23.348], [5.483, 6.701, 21.956], [4.688, 7.929, 14.814], [6.595, 10.319, 16.138], [9.722, 10.042, 18.302], [9.606, 6.941, 17.967], [9.505, 3.368, 15.891], [6.486, 4.106, 13.898], [3.728, 8.124, 10.842], [7.81, 9.932, 14.94], [5.252, 3.387, 15.053], [9.861, 6.939, 15.957], [5.546, 8.761, 16.403], [4.702, 9.526, 11.433], [0.969, 7.728, 15.834], [-0.023, 8.446, 18.742], [1.223, 3.187, 18.141], [9.658, 1.731, 16.572], [7.95, 3.724, 15.2], [6.86, 8.558, 19.559], [4.009, 2.236, 14.381], [4.121, 3.207, 18.208], [4.797, 0.941, 13.346], [3.064, 8.426, 17.331], [6.196, 8.036, 13.842]]}, "run_times": ["melt and quench of 2 cells with the learned potential PET-MAD, 64 runs (167 atoms): 2,276 to 6,122 s each on 4 vCPUs (AMD EPYC, Intel Xeon).", "r²SCAN relaxation, 128 runs (167 atoms): 87 to 890 s each on 16 vCPUs (AMD EPYC, Intel Xeon).", "HSE06 single point, 4 runs (167 atoms): 673 to 1,024 s each on 16 vCPUs (AMD EPYC, Intel Xeon)."]}